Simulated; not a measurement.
{"formula": "BaI2", "space_group": "Pnma", "property": "relaxed structure and formation energy", "method": {"name": "r²SCAN+rVV10", "program": "our DFT code", "known_error": "On compounds with a large volume per atom in our tests, it missed measured formation enthalpies by 0.06 eV per atom and volumes by 1.7% on average. Its competing phases and elements may have used one too. Put on one zero, their energies agreed within 0.13 meV per atom in nine of ten, but about one magnetic run in fifty ended in another state."}, "notes": ["A learned potential took the relaxation's first steps, and DFT finished it. No distortion of lower symmetry was looked for, except any that an order of spins or orbitals brings, so the crystal may be unstable against one.", "The values with spin–orbit coupling rest on a further run, with no atom moved. All the others leave it out. In our tests on six compounds, our DFT code and VASP differed by 0.01 eV per atom on average in the coupling's effect on the formation energy.", "The hull is built from a list of measured and predicted phases of these elements, in the same method. Most of those were relaxed by a learned potential and then loosely by DFT, which in a few left the potential's cell as it was.", "A label such as I1 counts that element's sites, in the structure's order.", "The formation energy is relative to bcc Ba and solid I₂.", "The gap of a halide in r²SCAN+rVV10 is typically 25 to 35% too narrow, by our tests.", "With spin–orbit coupling a gap in r²SCAN+rVV10 is usually too narrow, so it needn't be nearer the real one than the gap without."], "structure": {"cell": {"a": 8.886, "b": 5.272, "c": 10.692}, "sites": [["Ba", "4c", 0.2493, 0.25, 0.1213], ["I", "4c", 0.027, 0.25, 0.8316], ["I", "4c", 0.1439, 0.25, 0.431]], "relaxed_in": "r²SCAN+rVV10", "before_relaxation": {"source": "a measured one from the Crystallography Open Database", "space_group": "Pnma", "cell": {"a": 8.922, "b": 5.304, "c": 10.695}, "sites": [["Ba", "4c", 0.2366, 0.25, 0.1215], ["I", "4c", 0.029, 0.25, 0.8387], ["I", "4c", 0.1393, 0.25, 0.4265]]}}, "values": {"formation_energy_eV_per_atom": -2.097, "energy_above_hull_meV_per_atom": 0, "cohesive_energy_eV_per_atom": 3.81, "band_gap_eV": 3.66, "gap_is_direct": true, "least_direct_gap_eV": 3.66, "density_g_per_cm3": 5.19, "volume_Å3_per_atom": 41.74, "magnetic_order": "none", "formation_energy_with_spin_orbit_eV_per_atom": -2.079, "band_gap_with_spin_orbit_eV": 3.34, "least_direct_gap_with_spin_orbit_eV": 3.34, "dimensions_of_bonding": 3, "is_polar": false, "nearest_neighbours_Å": {"Ba–I": 3.44}, "neighbours": {"Ba": "9 I at 3.44 to 3.99 Å", "I1": "5 Ba (2 at 3.64, 1 at 3.67 and 2 at 3.99 Å)", "I2": "4 Ba (1 at 3.44, 2 at 3.46 and 1 at 3.55 Å)"}, "lowest_mixture_of_other_formulas": [{"formula": "Ba3I5", "space_group": "Pnma", "share_of_atoms": 0.667, "formation_energy_eV_per_atom": -1.94, "structure_is_by_analogy": true}, {"formula": "BaI3", "space_group": "P-1", "share_of_atoms": 0.333, "formation_energy_eV_per_atom": -1.498, "structure_is_from": "Alexandria"}], "energy_above_that_mixture_meV_per_atom": -304}, "measured": ["Measured at an unlisted temperature: a = 8.922 Å, b = 5.304 Å and c = 10.695 Å (Brackett et al., Journal of Physical Chemistry 67, 2132, 1963; COD 1527184). The relaxed volume is 1.0% smaller. In the measured cell, the relaxed fractional coordinates put every atom within 0.12 Å of its measured place.", "The measured enthalpy of formation is −2.092 eV per atom, at 298 K, by solution calorimetry, taken here to be of the form with space group Pnma (assessed by Chase et al., Journal of Physical and Chemical Reference Data, 1975).", "The measured melting point is 984 K, by drop calorimetry (assessed by Chase et al., Journal of Physical and Chemical Reference Data, 1975).", "The measured heat capacity is 25.83 J/(K·mol of atoms), at 298 K, by low-temperature calorimetry (assessed by Chase et al., Journal of Physical and Chemical Reference Data, 1975).", "The measured standard entropy is 55.05 J/(K·mol of atoms), at 298 K, from the measured heat capacity (assessed by Chase et al., Journal of Physical and Chemical Reference Data, 1975).", "A measured enthalpy of formation is usually for about 298 K, and from the elements in their standard states. It includes zero-point motion and the heat that the compound and its elements take up from 0 K, which a calculated formation energy leaves out.", "Measured: cohesive energy 3.55 eV per atom (heats of formation).", "Measured: cohesive energy 3.426 eV per atom.", "Measured: cohesive energy 237 kcal/mol, or 3.426 eV per atom.", "Measured: density 5.15 g/cm³ (orthorhombic, 298 K).", "Measured: density 5.15 g/cm³ (printed as specific gravity).", "Measured: formation enthalpy -144.7 kcal/mol (298.15 K).", "Measured: formation enthalpy -605 kJ/mol (PbCl2 type).", "Measured: formation enthalpy -602 kJ/mol (298 K).", "Measured: volume 42.18 Å³/atom (diffraction)."], "notes_on_the_results": {"notes": ["Through its 9 I, Ba shares faces with 4 Ba, edges with 8 Ba, and corners with 4 Ba.", "Another structure of this formula, one from the Materials Project in space group P-62m, lies 1 meV per atom above the crystal, which counts as a tie, and has nearly the same volume.", "The relaxed crystal is itself among the listed phases, one from the Materials Project, and the Materials Project or the COD lists a sample in its space group.", "No moments survive from a start with parallel spins.", "The band gap is direct, at Γ."]}, "run_times": {"relaxation_and_ground_state": ["Our DFT code, r²SCAN+rVV10 single point, 2 runs (12 atoms): 7 s (12 k-points) and 20 s (24 k-points, spin-polarised) on 4 vCPUs (AMD EPYC).", "Our DFT code, r²SCAN+rVV10 relaxation, 2 runs (12 atoms): 8 s (24 k-points, 6 steps) and 20 s (90 k-points, 2 steps) on 16 vCPUs.", "Our DFT code, r²SCAN+rVV10 single point with band energies (12 atoms, 24 k-points, bands at 58 k-points): 8 s on 16 vCPUs (AMD EPYC).", "Our DFT code, r²SCAN+rVV10 single point with band energies (12 atoms, 24 k-points, bands at 14 k-points): 18 s on 4 vCPUs (AMD EPYC).", "Our DFT code, r²SCAN+rVV10+SOC single point with band energies, 2 runs (12 atoms, 12 k-points): 13 s (bands at 13 k-points) and 15 s (with a search for the band edges over many further k-points) on 16 vCPUs (AMD EPYC).", "Together these used 20 vCPU-minutes."]}}